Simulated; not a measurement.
{"formula": "IrPdCuGa", "space_group": "F-43m", "property": "orbital make-up of the electronic states", "method": {"name": "r²SCAN, with Löwdin's projections of the states", "program": "our DFT code", "known_error": "In our tests on 61 crystals, our DFT code and VASP agreed within 0.05 eV on a centre and 1 point on a share nine times in ten, but another choice of orbitals often changes a share by 10 to 60% of itself, and typically moves a centre by 0.1 eV, or by 0.3 for an early metal's d and 0.7 for a metal's p."}, "notes": ["Our DFT code projects the states on free atoms' orbitals, made orthogonal by Löwdin's method, and our own script averages over energy, so counts and shares are approximate.", "A shell's centre is the mean energy of the middle 80% of its filled states, over all its element's atoms, and its marks are the means around their 10% and 90% points. Its count includes its share of the bonds, so a formally empty shell has one too.", "Energies are from the Fermi level, and states are counted down to −12 eV, or −17 for Ga 4s and Ga 4p. A shell may have gaps between its marks, so its centre is a mean and needn't be a level. Weight in a distant band can pull a mark far out, and the centre too.", "Densities of states are of both spins, and are converged to about 5%, except beside narrow peaks and in dips. Those at the Fermi level are averaged over about 0.1 eV, so beside a steep edge they take in its tail.", "The rest of the states lies in shells that aren't named, such as most elements' outer s, or in no orbital, as between the atoms. Most metals' empty p shells aren't projected on, so their neighbours' counts and shares take in part of that weight.", "These states are calculated without spin–orbit coupling, which would split Ir 5d."], "structure": {"cell": {"a": 5.994}, "sites": [["Ir", "4a", 0, 0, 0], ["Pd", "4b", 0.5, 0.5, 0.5], ["Cu", "4c", 0.25, 0.25, 0.25], ["Ga", "4d", 0.75, 0.75, 0.75]], "relaxed_in": "r²SCAN", "starting_structure": "a calculated one from the Alexandria database"}, "values": {"filled_shells": {"Ir 5d": {"electrons_per_atom": 8.2, "centre_eV": -2.51, "lower_mark_eV": -5.1, "upper_mark_eV": -0.6}, "Pd 4d": {"electrons_per_atom": 9.3, "centre_eV": -3.39, "lower_mark_eV": -5.4, "upper_mark_eV": -1.3}, "Cu 3d": {"electrons_per_atom": 9.7, "centre_eV": -2.5, "lower_mark_eV": -4.2, "upper_mark_eV": -1.0}, "Ga 4s": {"electrons_per_atom": 1.2, "centre_eV": -7.39, "lower_mark_eV": -9.3, "upper_mark_eV": -2.2}, "Ga 4p": {"electrons_per_atom": 2.3, "centre_eV": -4.25, "lower_mark_eV": -6.8, "upper_mark_eV": -1.3}}, "states_at_the_fermi_level_per_eV_per_atom": 0.33, "mean_states_per_eV_per_atom_in_ranges_from_the_fermi_level": {"−1.5 to 0 eV": 0.91, "−0.3 to 0 eV": 0.48, "0 to 0.3 eV": 0.2, "0 to 1.5 eV": 0.3}, "shares_at_the_fermi_level_percent": {"Ir 5d": 49, "Pd 4d": 19, "Cu 3d": 13, "Ga 4p": 9, "Ga 4s": 2, "the rest": 9}, "states_at_the_fermi_level_per_eV_per_atom_of_its_element": {"Ir 5d": 0.64, "Pd 4d": 0.25, "Cu 3d": 0.17, "Ga 4s": 0.022, "Ga 4p": 0.12}}, "ground_state": {"method": "r²SCAN", "program": "our DFT code", "energy_above_hull_meV_per_atom": 34, "magnetic_order": "none"}, "notes_on_the_results": {"notes": ["Within 1.5 eV of the Fermi level the density of states, per eV and atom and averaged over about 0.1 eV, is highest (1.72) at −0.80 eV. It stays above half of that from −1.08 to −0.38 eV. Within 1.5 eV of the Fermi level it is lowest (0.17) at +0.25 eV."]}, "run_times": {"this_property": ["Our DFT code, r²SCAN single point with density of states (4 atoms, 10×10×10 k-mesh, 19×19×19 k-mesh for the density of states): 21 s on 4 vCPUs (AMD EPYC)."]}}